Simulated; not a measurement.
{"formula": "Ni2RhTe6", "space_group": "P-31m", "property": "surface energy and work function", "of": {"face": "(2 -1 -1 2)", "termination": "3 Te, with Ni2Rh at 0.33 Å beneath it as cut"}, "method": {"name": "r²SCAN+rVV10 on a slab", "program": "dft", "known_error": "In our r²SCAN tests, work functions were 0.2 eV too low on average and up to 0.7 (37 faces of 16 crystals), and five elements' mean surface energies within 21% of measurement; compounds' are untested."}, "notes": ["The slab has no spin, so any moment that Ni would take up at the face is left out.", "The surface stress is rough: in our test on one face of a metal, it went from 0.8 to 1.9 N/m with the mesh and the thickness.", "Layers, chains or molecules can stay where the learned potential left them, with forces under the limit, so the outer atoms' moves are unsure.", "The cut breaks 4.0 Ni–Te (2.58 Å) and 2.0 Rh–Te (2.64 Å) bonds per nm², for the two new faces together.", "The slab is bare and stoichiometric. A learned potential (PET-OMat) chose its cut and starting positions, from which r²SCAN+rVV10 relaxed it. A reconstruction may have been missed, and no other thickness was tried.", "The values leave out spin–orbit coupling."], "values": {"surface_energy_J_per_m2": 0.58, "work_function_eV": 5.06, "tensile_surface_stress_averaged_over_directions_N_per_m": 0.8, "outer_atoms_move_out_from_slab_middle_A": {"Te": 0.02}}, "structure": {"cell": {"a": 6.748, "c": 5.298}, "sites": [["Ni", "2c", "1/3", "2/3", 0], ["Rh", "1a", 0, 0, 0], ["Te", "6k", 0.3398, 0, 0.2454]], "relaxed_in": "r²SCAN+rVV10", "starting_structure": "a calculated one from the Alexandria database", "slab": {"atoms": 45, "thickness_A": 10.4, "surface_cell": {"a": 8.58, "b": 11.69, "gamma": 90.0}}}, "ground_state": {"method": "r²SCAN+rVV10", "program": "dft", "energy_above_hull_meV_per_atom": 0, "magnetic_order": "none"}, "run_times": {"this_property": ["The learned potential PET-OMat, first guess at the structure, which DFT may not use (9 atoms): 8 s on 4 vCPUs (AMD EPYC).", "The learned potential PET-OMat, screening and relaxations of candidate slabs, 3 runs (at most 112 atoms): from 66 s (1 face) to 3.3 min (13 faces) on 16 vCPUs (AMD EPYC), summing to 5.8 min.", "r²SCAN+rVV10 relaxation in a fixed cell, 4 runs (cell with vacuum): from 43 s (27 atoms, 36 k-points, 5 steps) to 8.2 min (45 atoms, 18 k-points, 14 steps) on 16 vCPUs (Intel Xeon), summing to 15 min.", "r²SCAN+rVV10 single point, 7 runs: from 13 s (9 atoms, 1,053 k-points) to 5.5 min (45 atoms, 45 k-points, cell with vacuum) on 16 vCPUs (Intel Xeon), summing to 15 min.", "Together these used 9.5 vCPU-hours.", "These runs were for 4 cuts of its faces together."]}}